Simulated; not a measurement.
{"material": "MgCl₂ on PtS₂, antiparallel", "series": ["One layer on PtS₂, antiparallel, on a common lattice: the upper layer changes", "MgCl₂ on one layer, antiparallel, on a common lattice: the lower layer changes"], "method": "Plane-wave PAW DFT in VASP, with static nuclei and a dipole correction, for a free-standing stack. It's relaxed in r²SCAN+rVV10 at 400 eV and 12×12 k-points, and again in each of rev-vdW-DF2, optB86b-vdW and LDA, on that method's own lattice. The layers are strained to one lattice, at which their tensions cancel, so there is no moiré. HSE06-D3(BJ) gives single points on the r²SCAN+rVV10 structures, at 350 eV and 9×9 k-points. Levels are generalised Kohn–Sham ones, on the mesh and the lines of symmetry, or for HSE06 on its mesh and at the main method's edges and valleys. Spin–orbit coupling is left out unless it's named, and starts with spin were tried in r²SCAN+rVV10. Each layer's type of structure is assumed, and it may never have been made in that form. The whole upper layer is shifted along the cell's long diagonal, and at each shift only its mean place in the plane is held. Each stacking keeps its symmetry, which in the hollows is threefold. Barriers and stresses are read from a Fourier series through those energies and slopes. Real bilayers switch by moving their walls, so the barrier gives no coercive field. The FFT grids are set by hand, so that compared runs share them, and VASP warns wherever one is under its accurate size.", "definitions": "In the eclipsed stacking the facing anions lie over each other, and the hollow ones are a third and two thirds of the cell's long diagonal from it. A stacking's letters are its planes' sites from the bottom, with capitals for the anions and a space between layers. Two layers are parallel if the sites run the same way from the first plane of each to its second. The binding energy is against the layers alone on the same lattice, per area of one interface, and a spacing is between the facing planes of atoms. The potential's step is the electrostatic potential in the vacuum above less that below, and so is positive where the dipole points up. An electron's vacuum level is that much higher below than above. The polarisation is the dipole per area, which is ε₀ times the step. The moved electrons are those that cross the middle of a gap as the layers are put together.", "known_errors": ["Against measurements, r²SCAN+rVV10's mean absolute error, as a share of their mean, is 16% for the steps of BN's and four dichalcogenides' parallel stacks of 2 to 6 layers (chiefly Wang et al., arXiv:2108.07659, and Cao et al., arXiv:2407.20303; 14 values, mostly too low; 18% in changes between like cases, with 13 of 16 the right way; mark met); 2.8% for a BN bilayer's steps up to 1.7 GPa (arXiv:2609.30491; 5 values, mostly too high; 13% in changes between like cases, with 10 of 10 the right way; mark met); 6% for the splittings at K between the layers of WSe₂ (2 values; 36% in changes between like cases, with 1 of 1 the right way; mark met); 7% for bilayers' shear modes (10 values, mostly too low; 29% in changes between like cases, with 4 of 4 the right way; mark met); 6% for their breathing modes (7 values, mostly too low; 48% in changes between like cases, with 5 of 5 the right way; mark met); 51% for a shear wall's width in WS₂ (Weston et al., arXiv:1911.12664, who don't define it; 1 value, too high; mark missed); 0.3% for hexagonal layers' lattice constants, against their bulk crystals' (11 values, mostly too high; 2.2% in changes between like cases, with 53 of 53 the right way; mark met); 1.6% for the distances between layers' middles, against their bulk crystals' (13 values, mostly too high; 3.4% in changes between like cases, with 67 of 67 the right way; mark met). The marks are our own, and were set beforehand.", "Barriers and binding energies weren't checked against measurements. In an early sample of these bilayers, the bridge's energy differs from the RPA's by 6% (40 cases, and 30% at worst) in r²SCAN+rVV10, and by 77% (40 cases, mostly above, and 124% at worst) in HSE06-D3(BJ). Neither the RPA nor HSE06-D3(BJ) has its own spacings, on which that energy depends steeply.", "The LDA has no long-range dispersion. Its binding energies in an early sample of bilayers differ from r²SCAN+rVV10's by 34% (144 cases, mostly below, and 50% at worst).", "In an early sample, Quantum ESPRESSO differs from VASP by 7% (47 cases, mostly below, and at worst −9.9 against +1.9 mV) in the step, and 11% (56 cases, mostly below, and 18% at worst) in the bridge's energy. Each such percentage is the sum of the differences' sizes over the sum of the values'. A later case can differ by more than the sample's worst.", "A Janus layer's own step differs between the codes through Quantum ESPRESSO's potentials, which were made for PBE. In one MoSSe layer its step is 11% under VASP's with PseudoDojo's and 5% over with SG15's, while harder potentials move VASP's by under 2%.", "Band edges and gaps weren't checked against measurements. These methods' gaps, HSE06's included, are usually under a free layer's quasiparticle gap."], "layers_from_the_bottom": [{"layer": "PtS₂", "structure": "octahedral (T)", "r²SCAN+rVV10": {"own_lattice_constant_A": 3.527, "strain_percent": 0.75, "size_of_its_own_step_V": 0.0}}, {"layer": "MgCl₂", "structure": "octahedral (T)", "r²SCAN+rVV10": {"own_lattice_constant_A": 3.613, "strain_percent": -1.63, "size_of_its_own_step_V": 0.0}}], "symmetry": "The two hollow stackings aren't related by symmetry, so they can differ in energy, and their dipoles needn't be opposite.", "lattice_constant_A": {"r²SCAN+rVV10": 3.554, "rev-vdW-DF2": 3.574, "optB86b-vdW": 3.57, "LDA": 3.532}, "binding_energy_in_the_lower_hollow_meV_per_A2": {"r²SCAN+rVV10": 13.68, "LDA": 7.92}, "stackings": {"first hollow": {"sites": "AbC AcB", "spacing_A": {"r²SCAN+rVV10": 3.112, "rev-vdW-DF2": 3.052, "optB86b-vdW": 3.054, "LDA": 2.926}, "potential's_step_mV": {"r²SCAN+rVV10": 180.4, "rev-vdW-DF2": 216.0, "optB86b-vdW": 209.1, "LDA": 249.3, "HSE06-D3(BJ)": 143.8}, "upward_force_left_on_the_upper_layer_eV_per_A_per_cell": {"HSE06-D3(BJ)": -0.063}, "electrons_moved_up_1e12_per_cm2": {"r²SCAN+rVV10": [-4.84]}, "shear_mode_of_rigid_layers_per_cm": {"r²SCAN+rVV10": 19.1, "rev-vdW-DF2": 19.5, "optB86b-vdW": 19.7, "LDA": 20.9}, "breathing_mode_of_rigid_layers_per_cm": {"r²SCAN+rVV10": 35.3, "rev-vdW-DF2": 35.6, "optB86b-vdW": 36.0, "LDA": 35.3}, "gap_eV": {"r²SCAN+rVV10": 1.991, "rev-vdW-DF2": 1.716, "rev-vdW-DF2 with spin–orbit coupling": 1.646, "optB86b-vdW": 1.732, "LDA": 1.72, "HSE06": 2.614}, "valence_and_conduction_edges_against_the_vacuum_above_eV": {"r²SCAN+rVV10": [-6.477, -4.486], "rev-vdW-DF2": [-6.333, -4.617], "rev-vdW-DF2 with spin–orbit coupling": [-6.252, -4.605], "optB86b-vdW": [-6.296, -4.563], "LDA": [-6.247, -4.527], "HSE06": [-6.866, -4.252]}, "their_places": {"r²SCAN+rVV10": ["0.25 of the way from Γ to K, with 98% and 2% on the layers from the bottom", "0.46 of the way from Γ to M, with 99% and 1% on the layers from the bottom"], "rev-vdW-DF2 with spin–orbit coupling": ["0.33 of the way from Γ to K, with 96% and 4% on the layers from the bottom", "0.46 of the way from Γ to M, with 99% and 1% on the layers from the bottom"], "HSE06": ["0.40 of the way from Γ to K, with 98% and 2% on the layers from the bottom", "0.46 of the way from Γ to M, with 99% and 1% on the layers from the bottom"]}}, "second hollow": {"sites": "AbC BaC", "energy_over_the_first_hollow_meV_per_cell": {"r²SCAN+rVV10": -0.36, "rev-vdW-DF2": 1.69, "optB86b-vdW": 1.94, "LDA": 1.55, "HSE06-D3(BJ)": 3.68}, "spacing_A": {"r²SCAN+rVV10": 3.138, "rev-vdW-DF2": 3.091, "optB86b-vdW": 3.092, "LDA": 2.978}, "potential's_step_mV": {"r²SCAN+rVV10": 137.8, "rev-vdW-DF2": 160.2, "optB86b-vdW": 156.5, "LDA": 172.1, "HSE06-D3(BJ)": 109.8}, "upward_force_left_on_the_upper_layer_eV_per_A_per_cell": {"HSE06-D3(BJ)": -0.061}, "electrons_moved_up_1e12_per_cm2": {"r²SCAN+rVV10": [-3.49]}, "shear_mode_of_rigid_layers_per_cm": {"r²SCAN+rVV10": 18.3, "rev-vdW-DF2": 17.9, "optB86b-vdW": 18.1, "LDA": 18.6}, "breathing_mode_of_rigid_layers_per_cm": {"r²SCAN+rVV10": 36.4, "rev-vdW-DF2": 36.8, "optB86b-vdW": 37.2, "LDA": 37.1}, "gap_eV": {"r²SCAN+rVV10": 1.993, "rev-vdW-DF2": 1.719, "rev-vdW-DF2 with spin–orbit coupling": 1.654, "optB86b-vdW": 1.735, "LDA": 1.726, "HSE06": 2.632}, "valence_and_conduction_edges_against_the_vacuum_above_eV": {"r²SCAN+rVV10": [-6.522, -4.528], "rev-vdW-DF2": [-6.393, -4.674], "rev-vdW-DF2 with spin–orbit coupling": [-6.315, -4.66], "optB86b-vdW": [-6.352, -4.617], "LDA": [-6.331, -4.605], "HSE06": [-6.919, -4.287]}, "their_places": {"r²SCAN+rVV10": ["0.25 of the way from Γ to K, with 98% and 2% on the layers from the bottom", "0.46 of the way from Γ to M, with 99% and 1% on the layers from the bottom"], "rev-vdW-DF2 with spin–orbit coupling": ["0.30 of the way from Γ to K, with 97% and 3% on the layers from the bottom", "0.46 of the way from Γ to M, with 99% and 1% on the layers from the bottom"], "HSE06": ["0.50 of the way from Γ to K, with 99% and 1% on the layers from the bottom", "0.46 of the way from Γ to M, with 99% and 1% on the layers from the bottom"]}}, "bridge": {"sites": "midway between the hollows", "energy_over_the_first_hollow_meV_per_cell": {"r²SCAN+rVV10": 11.74, "LDA": 12.69, "HSE06-D3(BJ)": 18.52}, "spacing_A": {"r²SCAN+rVV10": 3.232, "LDA": 3.087}, "potential's_step_mV": {"r²SCAN+rVV10": 138.5, "LDA": 176.9, "HSE06-D3(BJ)": 110.8}, "upward_force_left_on_the_upper_layer_eV_per_A_per_cell": {"HSE06-D3(BJ)": -0.06}}, "eclipsed": {"sites": "AbC CbA", "energy_over_the_first_hollow_meV_per_cell": {"r²SCAN+rVV10": 55.31, "rev-vdW-DF2": 55.7, "optB86b-vdW": 59.0, "LDA": 46.02, "HSE06-D3(BJ)": 82.35}, "spacing_A": {"r²SCAN+rVV10": 3.723, "rev-vdW-DF2": 3.649, "optB86b-vdW": 3.639, "LDA": 3.61}, "potential's_step_mV": {"r²SCAN+rVV10": 59.9, "rev-vdW-DF2": 87.6, "optB86b-vdW": 89.2, "LDA": 74.3, "HSE06-D3(BJ)": 50.5}, "upward_force_left_on_the_upper_layer_eV_per_A_per_cell": {"HSE06-D3(BJ)": -0.057}}}, "sliding_between_the_hollows": {"change_in_the_step_from_the_first_to_the_second_mV": {"r²SCAN+rVV10": -42.6, "rev-vdW-DF2": -55.8, "optB86b-vdW": -52.6, "LDA": -77.2, "HSE06-D3(BJ)": -34.0}, "half_the_change_in_polarisation_pC_per_m": {"r²SCAN+rVV10": 0.189, "rev-vdW-DF2": 0.247, "optB86b-vdW": 0.233, "LDA": 0.342, "HSE06-D3(BJ)": 0.151}, "methods_agree_on_that_change's_sign": "yes", "methods_agree_on_the_lower_hollow": "no", "barrier_from_the_lower_hollow_meV_per_cell": {"r²SCAN+rVV10": 12.11, "LDA": 12.69}, "barrier_from_the_lower_hollow_meV_per_A2": {"r²SCAN+rVV10": 1.107, "LDA": 1.175}, "barrier_from_the_higher_hollow_meV_per_cell": {"r²SCAN+rVV10": 11.74, "LDA": 11.14}, "largest_shear_stress_out_of_the_lower_hollow_MPa": {"r²SCAN+rVV10": 266.0, "rev-vdW-DF2": 286.0, "optB86b-vdW": 293.0, "LDA": 305.0}}, "r²SCAN+rVV10_along_the_long_diagonal": {"shift_from_the_eclipsed_stacking_A": [0.0, 1.026, 2.052, 2.565, 3.078, 3.591, 4.104, 5.13], "energy_meV_per_cell": [55.31, 35.47, 0.0, 6.95, 11.74, 6.37, -0.36, 35.02], "spacing_A": [3.723, 3.481, 3.112, 3.182, 3.232, 3.191, 3.138, 3.48], "potential's_step_mV": [59.9, 95.6, 180.4, 159.2, 138.5, 134.1, 137.8, 90.2]}, "r²SCAN+rVV10_structure_in_the_second_hollow": {"cell_A": [[3.0777, -1.7769, 0.0], [3.0777, 1.7769, 0.0], [0.0, 0.0, 23.0]], "fractional_positions": {"S": "0.0000 0.0000 0.3178; 0.6667 0.6667 0.4249", "Pt": "0.3333 0.3333 0.3714", "Cl": "0.3333 0.3333 0.5614; 0.6667 0.6667 0.6822", "Mg": "0.0000 0.0000 0.6218"}}, "run_times": ["r²SCAN+rVV10 relaxation in VASP, 15 runs (3 to 6 atoms): 38 to 524 s each on 8 vCPUs (AMD EPYC, Intel Xeon).", "r²SCAN+rVV10 relaxation in VASP, 6 runs (6 atoms): 215 to 371 s each on 16 vCPUs (AMD EPYC, Intel Xeon).", "r²SCAN+rVV10 single point and bands in VASP, 2 runs (6 atoms): 128 to 191 s each on 16 vCPUs (AMD EPYC, Intel Xeon).", "r²SCAN+rVV10 single points in VASP, 2 runs (6 atoms): 526 to 673 s each on 8 vCPUs (AMD EPYC).", "rev-vdW-DF2 relaxation in VASP, 18 runs (3 to 6 atoms): 26 to 311 s each on 8 vCPUs (AMD EPYC, Intel Xeon).", "rev-vdW-DF2 single point and bands in VASP, 2 runs (6 atoms): 100 to 103 s each on 8 vCPUs (AMD EPYC).", "rev-vdW-DF2 single point and bands with spin–orbit coupling in VASP, 2 runs (6 atoms): 281 to 287 s each on 16 vCPUs (AMD EPYC).", "rev-vdW-DF2 single points in VASP, 2 runs (6 atoms): 181 to 192 s each on 8 vCPUs (AMD EPYC, Intel Xeon).", "optB86b-vdW relaxation in VASP, 18 runs (3 to 6 atoms): 30 to 279 s each on 8 vCPUs (AMD EPYC, Intel Xeon).", "optB86b-vdW single point and bands in VASP, 2 runs (6 atoms): 80 to 161 s each on 8 vCPUs (AMD EPYC, Intel Xeon).", "optB86b-vdW single points in VASP, 2 runs (6 atoms): 190 to 240 s each on 8 vCPUs (AMD EPYC, Intel Xeon).", "LDA relaxation in VASP, 18 runs (3 to 6 atoms): 18 to 231 s each on 8 vCPUs (AMD EPYC, Intel Xeon).", "LDA single point and bands in VASP, 2 runs (6 atoms): 66 to 87 s each on 8 vCPUs (AMD EPYC).", "LDA single points in VASP, 2 runs (6 atoms): 128 to 215 s each on 8 vCPUs (AMD EPYC).", "HSE06-D3(BJ) single point in VASP, 4 runs (6 atoms): 522 to 1,164 s each on 32 vCPUs (AMD EPYC).", "r²SCAN+rVV10 single points with spin in VASP, 2 runs (6 atoms): 217 to 233 s each on 8 vCPUs (AMD EPYC).", "r²SCAN+rVV10 single points of the layers, together and alone, in VASP, 2 runs (6 atoms): 163 to 167 s each on 8 vCPUs (AMD EPYC)."]}